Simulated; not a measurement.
{"material": "amorphous P₀.₇Sc₀.₃O₂.₂ on InGaP₂", "family": "amorphous insulators on silicon, germanium and other cubic channels", "design": {"channel": "InGaP2", "host": "P", "guest": "Sc", "share": 0.3, "nitrogen": 0}, "what": "band alignment of amorphous P₀.₇Sc₀.₃O₂.₂ and InGaP₂(001), as the mean of 10 stacks", "method": "A stack is periodic, with two abrupt interfaces on InGaP₂(001), and has no native oxide, interlayer, hydrogen or fixed charge. Both of the channel's faces end in Ga and In. The insulator has just enough extra anions to take the electrons of the faces' cut bonds. The channel is an unstrained, ordered cell of eight atoms, and not a random alloy. The insulator was melted and quenched between the faces by the learned potential PET-MAD, with every mass set to 25 u, under restraints that keep the channel whole, its back bonds free of anions, the anions apart and the film unpolarised. Then r²SCAN relaxed it for up to about eight steps at one k-point, with the channel's inner planes held, and lined up the two sides by the potentials at their atoms. The insulator's edges are medians over 5 cells of the glass alone, which PET-MAD quenched and r²SCAN relaxed. They are from PBE0 with 1/ε∞ of exact exchange, in one snapshot of PET-MAD's zero-point and 300 K vibrations. The channel's edges are HSE06's at r²SCAN's lattice, with the valence edge raised as spin–orbit coupling raises r²SCAN's. The code is our DFT code, but for the channel's lattice and spin–orbit shift and the glass's ε∞, which are VASP's. The optical permittivity is from r²SCAN in VASP.", "check_against_measurements": {"summary": "This method failed its check, against internal photoemission from one group on 12 channels and photoemission from seven groups on silicon. Between channels, a change in the insulator's conduction edge over the channel's valence edge was 0.68 eV off (root mean square), where 0.5 was allowed and predicting no change gives 0.70. A change of insulator was 0.69 eV off for electrons, against 0.64, and 0.87 for holes, against 0.92. Without silica, both were about twice as far off as predicting no change. Against internal photoemission, the conduction edges of insulators other than silica lay 0.5 eV too low on silicon, on average, and 0.5 eV too high on germanium. Barriers for holes were 0.7 eV too high on average, and Al₂O₃'s and HfO₂'s on silicon 0.9 to 2.3 eV too high. Nine of the alloy channels weren't compared, SiGe among them. The channel's gap, which the barrier for electrons subtracts, is unchecked, as are the density, the permittivity and the bonds.", "properties": {}}, "caveats": ["The potential feels no long-range field, and it sets where the ions near the interface end up, and so the interface's dipole. Melting eight pairs again in r²SCAN moved their mean barriers by up to 0.7 eV, and the standard errors leave that out.", "A stack has a gap if r²SCAN gives it over 0.3 eV at its one k-point. The others are averaged in, and the mean is unsound if they are the majority.", "By our own rule, a cell is partly crystallised if its cations' strongest Bragg peak is over half a perfect crystal's. Glassy ones have 0.15 to 0.4 of it, and some lie between.", "The hybrid's gaps of these glasses can miss those of real films by about 2 eV either way. Silica's is 9.9 eV against a measured 8.9 (Afanas'ev and Stesmans, 2000)."], "percent_of_stacks_with_a_gap": 80.0, "channel_gap_ev": 1.741, "values": {"electron_barrier_ev": 3.715, "hole_barrier_ev": 3.619, "insulator_gap_ev": 9.075, "density_g_cm3": 2.296, "optical_permittivity": 2.339}, "standard_errors_of_sampling": {"electron_barrier_ev": 0.165, "hole_barrier_ev": 0.161, "insulator_gap_ev": 0.113, "density_g_cm3": 0.059, "optical_permittivity": 0.043}, "standard_deviation_between_stacks_ev": 0.414, "with_the_glass_edges_from": {"r2scan": {"electron_barrier_ev": 2.061, "hole_barrier_ev": 1.376}, "hse06": {"electron_barrier_ev": 2.662, "hole_barrier_ev": 2.205}, "dielectric_dependent_pbe0_at_rest": {"electron_barrier_ev": 3.912, "hole_barrier_ev": 3.78}}, "partly_crystallised_but_counted_with_the_rest": {"stacks": "0 of 10", "cells_of_the_glass": "0 of 5"}, "definitions": "The barrier for holes is the channel's valence edge less the insulator's, and that for electrons is the insulator's conduction edge less the channel's. By our own rule, the glass's valence edge passes over one filled level for every 20 anions, which in oxides usually puts it 0.2 to 0.7 eV under the highest, and with nitrogen can put it further. Its conduction edge passes over up to as many empty levels that are spread over fewer than ten atoms.", "run_times": ["r²SCAN and HSE06 on the channel's crystal in our DFT code (8 atoms): 85 s on 16 vCPUs (Intel Xeon).", "melt, quench and vibrations of the glass with PET-MAD, 6 runs (109 atoms): 4,209 to 4,578 s each on 4 vCPUs (AMD EPYC).", "r²SCAN relaxation of the glass in our DFT code, 5 runs (109 atoms): 296 to 672 s each on 16 vCPUs (AMD EPYC, Intel Xeon).", "levels of the glass in our DFT code, once with HSE06 and twice with dielectric-dependent PBE0, 5 runs (109 atoms): 243 to 1,082 s each on 16 vCPUs (AMD EPYC, Intel Xeon).", "r²SCAN relaxation of the glass in our DFT code, with no result: 1,463 s on 16 vCPUs (AMD EPYC).", "melt and quench of the insulator on the channel with PET-MAD, 10 runs (241 atoms): 596 to 1,929 s each on 16 vCPUs (AMD EPYC, Intel Xeon).", "r²SCAN relaxation of the stack in our DFT code, 10 runs (241 atoms): 259 to 585 s each on 16 vCPUs (AMD EPYC, Intel Xeon)."]}